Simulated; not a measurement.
{"formula": "KAgSiAs2", "space_group": "Cmme", "property": "spin–orbit splittings at the band edges", "method": {"name": "r²SCAN with spin–orbit coupling", "program": "dft", "known_error": "In our tests on 11 semiconductors with no atom heavier than tellurium, r²SCAN's split-off energies were typically 5% under the measured ones (in Carrier and Wei, arXiv:cond-mat/0403409), while its gaps are usually too narrow, and its spin splittings have had only one test against measurement (Sakano et al., arXiv:1205.3005)."}, "notes": ["The bands, and so the gap, were made self-consistent with spin–orbit coupling, with no atom moved.", "The crystal has an inversion, which with time reversal keeps every level twofold, so no band's spins are split.", "Coordinates of k are in the reciprocal axes of the conventional cell."], "caution": "The crystal's structure or ground state is in some doubt; see the notes after the results.", "structure": {"cell": {"a": 6.025, "b": 13.253, "c": 6.741}, "sites": [["K", "4g", 0, 0.25, 0.2674], ["Ag", "4c", 0, 0, 0], ["Si", "4b", 0.25, 0, 0.5], ["As", "8m", 0, 0.0998, 0.6877]], "relaxed_in": "r²SCAN+rVV10", "starting_structure": "a calculated one from the Alexandria database"}, "values": {"r²SCAN_gap_without_the_coupling_eV": 0.62, "r²SCAN_gap_with_the_coupling_eV": 0.62, "valence_top_at": "Γ", "conduction_bottom_at": "near k = (0.31, 0.99, 0.27)", "valence_spin_splitting_meV": 0, "valence_spin_splitting_coefficient_α_eV_Å": 0, "conduction_spin_splitting_meV": 0, "conduction_spin_splitting_coefficient_α_eV_Å": 0}, "ground_state": {"method": "r²SCAN+rVV10", "program": "dft", "energy_above_hull_meV_per_atom": 75, "magnetic_order": "none"}, "notes_on_the_results": {"notes": ["Without the coupling, neither edge is a threefold level that lies clear of the other bands, so no split-off energy is given.", "The remaining notes are on the crystal's structure and ground state.", "At its size, the gap in r²SCAN+rVV10 is typically 20 to 40% too narrow, by our tests, and can be under half the real one."]}, "run_times": {"this_property": ["r²SCAN single point, 2 runs (10 atoms): 9 s (36 k-points) and 17 s (144 k-points) on 4 vCPUs (Intel Xeon).", "r²SCAN single point with band energies (10 atoms, 96 k-points, bands at 84 k-points): 14 s on 16 vCPUs (Intel Xeon).", "r²SCAN single point with band energies (10 atoms, 96 k-points, bands at 15 k-points): 15 s on 4 vCPUs (Intel Xeon).", "r²SCAN+SOC single point with band energies (10 atoms, 48 k-points, with a search for the band edges over many further k-points): 20 s on 16 vCPUs (Intel Xeon).", "Together these used 12 vCPU-minutes."]}}